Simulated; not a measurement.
{"formula": "Nb2CAs", "space_group": "P6_3/mmc", "property": "the optical frequencies, with the atoms that move in each", "method": {"name": "lattice dynamics at Γ, starting from the crystal as relaxed in BLYP", "program": "our DFT code", "run_in": "BLYP", "as_run": ["Our DFT code calculated the vibrations at Γ by perturbation theory in BLYP, for the relaxed crystal."], "in_general": "The harmonic frequencies at the zone centre of the primitive cell are calculated in the ground state's own method and magnetic order, for a metal or an insulator. They leave out the longitudinal shift, anharmonicity and the rest of the zone, so they can't show that a crystal is stable. Against 15 or more crystals' measurements, r²SCAN's and HSE06's highest frequency was typically 2 or 3% off, more if soft. Our DFT code gives the force constants, or VASP the forces on displaced atoms, from which our own scripts take them. The scripts impose the crystal's symmetry and the acoustic sum rule, and find the modes."}, "notes": ["Our DFT code calculated the vibrations at Γ by perturbation theory in BLYP, for the relaxed crystal."], "structure": {"cell": {"a": 3.399, "c": 12.072}, "sites": [["Nb", "4f", "1/3", "2/3", 0.5936], ["C", "2a", 0, 0, 0], ["As", "2c", "1/3", "2/3", 0.25]], "relaxed_in": "BLYP", "starting_structure": "a calculated one from the Materials Project"}, "values": {"lowest_optical_vibration_at_Γ_in_cm⁻¹": 102, "highest_vibration_at_Γ_without_the_longitudinal_shift_in_cm⁻¹": 553}, "notes_on_the_results": {"notes": ["Optical vibrations at Γ in cm⁻¹, each with the element that has the largest share of its kinetic energy: 102 (×2, 94% Nb), 122 (×2, 66% As), 142 (97% Nb), 176 (×2, 100% Nb), 181 (62% As), 186 (×2, 72% As), 215 (×2, 66% Nb), 229 (70% As), 255 (62% Nb), 261 (100% Nb), 491 (95% C), 494 (97% C), 546 (×2, 94% C), 553 (×2, 94% C).", "Each element's frequency in cm⁻¹, if one of its atoms moved in every primitive cell, all in step, with the other atoms held, as a root mean square over sites and directions: Nb 184, C 518 and As 177. That leaves out the forces between an atom and its own copies, the nearest 3.4 Å away, so an atom that moved alone could be far faster. The root mean square of all the frequencies at Γ, with the three acoustic ones as zero, is 303 cm⁻¹."]}, "run_times": {"this_calculation": ["Our DFT code, BLYP DFPT Γ-point phonons with their ground state (8 atoms, 900 k-points): 56 s on 16 vCPUs (AMD EPYC)."]}}